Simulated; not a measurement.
{"formula": "CuCr4SnSe8", "space_group": "F-43m", "property": "plasma frequency and Fermi velocity", "method": {"name": "r²SCAN", "program": "The DFT code and BoltzTraP2 26.3.1", "known_error": "In our tests on 28 metals, its plasma frequencies missed the measured ones by 13% in the median and were mostly too high, most of all in the magnets Fe and FeSn, at 1.7 and 2.6 times the measured."}, "notes": ["BoltzTraP2 interpolated the bands from 35 irreducible k-points. The sums over the Fermi surface are at 300 K, without spin–orbit coupling. The plasma frequency is Drude's, unscreened. All electrons are taken to have one mean free path λ, which isn't calculated. Correlations that make electrons heavier are left out.", "These are the figures of the magnetic order that is given, and can change much with that order.", "The remaining notes are on the crystal's structure and ground state.", "Without a U, r²SCAN can turn an insulating sulfide or selenide with moments into a metal, as r²SCAN did GaV₄S₈ in our tests, though most such metals had no gap in HSE06 either.", "r²SCAN can give a metal moments that are too large, or that the real one lacks, and can choose the wrong order."], "structure": {"cell": {"a": 10.699}, "sites": [["Cu", "4a", 0, 0, 0], ["Cr", "16e", 0.6301, 0.6301, 0.6301], ["Sn", "4c", 0.25, 0.25, 0.25], ["Se", "16e", 0.3915, 0.3915, 0.3915], ["Se", "16e", 0.8669, 0.8669, 0.8669]], "relaxed_in": "r²SCAN", "starting_structure": "a calculated one, made by putting other elements into a structure from the Materials Project or the Crystallography Open Database and relaxing it with the learned potential PET-OMat"}, "values": {"plasma_frequency_eV": 1.74, "rms_fermi_velocity_1e5_m_per_s": 2.88, "resistivity_times_mean_free_path_1e-16_ohm_m2": 57.9, "spin_polarisation_of_current_percent": -39}, "ground_state": {"method": "r²SCAN", "program": "dft", "energy_above_hull_meV_per_atom": 19, "magnetic_order": "ferromagnetic"}, "notes_on_the_results": {"notes": ["The mean plasma frequency is 0.96 eV for the majority spin and 1.45 eV for the minority spin, which add in squares. In these sums the two spins have 0.24 and 0.06 states per eV and atom, with root-mean-square velocities of 1.77 and 5.45 × 10⁵ m/s. With one relaxation time, the current's spin polarisation is 39%, in favour of the minority spin."]}, "run_times": {"this_property": ["r²SCAN single point with band energies, 3 runs (14 atoms, 8×8×8 k-mesh, spin-polarised): from 24 s (bands at 16 k-points) to 2.4 min (bands at 320 k-points) on 16 vCPUs (AMD EPYC), summing to 3.2 min.", "BoltzTraP2, band interpolation and Boltzmann transport, 2 runs (14 atoms, 5 bands): 3 s (35 irreducible k-points) and 4 s (16 irreducible k-points) on 4 vCPUs (AMD EPYC).", "Together these used 52 vCPU-minutes."]}}